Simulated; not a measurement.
{"formula": "C14H18Br4GeN2", "space_group": "Cmce", "property": "Bader charges", "method": {"name": "r²SCAN+rVV10, with Bader's analysis of the density", "program": "our DFT code", "known_error": "In our tests on over 100 crystals, our DFT code's and VASP's mean charges of an element differed by 0.01 e in the median, and by about 0.3 e at most, in perchlorates, where our DFT code's match a calculation with all the electrons."}, "notes": ["Sites are numbered by element in the order of the structure's list, and are given only where an element's atoms differ by 0.05 e or more.", "A Bader charge is not an oxidation state: in a salt it's usually smaller, and in an alloy it also counts how the atoms share the space.", "Our own script averages the atoms' charges, and gives any maximum of the density on a bond between two like atoms of a non-metal or metalloid to those atoms.", "The remaining notes are on the crystal's structure and ground state.", "In a crystal of molecules, the gap in r²SCAN+rVV10 was typically 35 to 45% narrower than by G₀W₀ in our tests."], "values": {"mean_charges_e": {"N": -1.39, "H": 0.07, "Ge": 1.73, "C": 0.14, "Br": -0.51}, "charges_of_unlike_sites_e": {"H1": 0.13, "H2": 0.11, "H3": 0.11, "H4": 0.05, "H5": 0.03, "H6": 0.04, "H7": 0.04, "C1": 0.5, "C2": 0.01, "C3": 0.49, "C4": -0.01, "C5": 0.02, "C6": -0.03, "C7": -0.02}, "mean_basin_volumes_Å3": {"N": 12.4, "H": 6.2, "Ge": 9.9, "C": 10.1, "Br": 35.9}}, "structure": {"cell": {"a": 7.401, "b": 17.731, "c": 13.15}, "sites": [["N", "8f", 0, 0.0681, 0.1306], ["H", "8f", 0, 0.0239, 0.7728], ["H", "8f", 0, 0.0535, 0.3837], ["H", "8f", 0, 0.1653, 0.0445], ["H", "8f", 0, 0.1737, 0.4626], ["H", "8f", 0, 0.2101, 0.6103], ["H", "16g", 0.1175, 0.1989, 0.7261], ["H", "16g", 0.1181, 0.2454, 0.3951], ["Ge", "4a", 0, 0, 0], ["C", "8f", 0, 0.037, 0.2233], ["C", "8f", 0, 0.081, 0.3101], ["C", "8f", 0, 0.1435, 0.1214], ["C", "8f", 0, 0.1592, 0.3022], ["C", "8f", 0, 0.1913, 0.2046], ["C", "8f", 0, 0.2081, 0.3943], ["C", "8f", 0, 0.2252, 0.6904], ["Br", "16g", 0.2362, 0.0796, 0.9235]], "relaxed_in": "r²SCAN+rVV10", "starting_structure": "a measured one from the Crystallography Open Database"}, "ground_state": {"method": "r²SCAN+rVV10", "program": "our DFT code", "energy_above_hull_meV_per_atom": 136, "magnetic_order": "none"}, "run_times": {"this_property": ["Our DFT code, r²SCAN+rVV10 single point with Bader charges (78 atoms, 75 k-points): 43 s on 16 vCPUs (Intel Xeon)."]}}